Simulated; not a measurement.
{"formula": "CaNiAgGe", "space_group": "P4/nmm", "property": "Bader charges", "method": {"name": "r²SCAN, with Bader's analysis of the density", "program": "our DFT code", "known_error": "In our tests on over 100 crystals, our DFT code's and VASP's mean charges of an element differed by 0.01 e in the median, and by about 0.3 e at most, in perchlorates, where our DFT code's match a calculation with all the electrons."}, "notes": ["A Bader charge is not an oxidation state: in a salt it's usually smaller, and in an alloy it also counts how the atoms share the space.", "Our own script averages the atoms' charges, and gives any maximum of the density on a bond between two like atoms of a non-metal or metalloid to those atoms.", "Electrons between the atoms, as in an electride, count as an atom's unless the density has a maximum there."], "values": {"mean_charges_e": {"Ca": 1.39, "Ni": -0.32, "Ag": -0.44, "Ge": -0.63}, "mean_basin_volumes_Å3": {"Ca": 14.2, "Ni": 14.2, "Ag": 26.6, "Ge": 24.0}}, "structure": {"origin_choice": 2, "cell": {"a": 3.974, "c": 10.01}, "sites": [["Ca", "2c", 0.25, 0.25, 0.2454], ["Ni", "2a", 0.75, 0.25, 0], ["Ag", "2b", 0.75, 0.25, 0.5], ["Ge", "2c", 0.25, 0.25, 0.8768]], "relaxed_in": "r²SCAN", "starting_structure": "a calculated one from the Alexandria database"}, "ground_state": {"method": "r²SCAN", "program": "our DFT code", "energy_above_hull_meV_per_atom": 103, "magnetic_order": "none"}, "run_times": {"this_property": ["Our DFT code, r²SCAN single point with Bader charges (8 atoms, 588 k-points): 13 s on 4 vCPUs (AMD EPYC)."]}}